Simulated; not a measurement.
{"property": "XPS core-level shifts at a defect", "host": "4H-SiC", "formula": "SiC", "space_group": "P6_3mc", "defect": "an interstitial Ta", "symbol": "Ta_i(-1)", "charge": -1, "series": ["Core-level shifts of Ta in 4H-SiC", "Core-level shifts of the host's atoms around an interstitial guest in 4H-SiC"], "method": "Every value is calculated by DFT, and not measured, in the plane-wave PAW program VASP 6.6.1. The cell has 160 sites, on a lattice from r²SCAN in our DFT code, with one mean-value k-point, a cutoff of 410 eV and the PAW files C, Si_GW and Ta_pv. The start is the lowest state of this charge in an earlier search of many sites, shapes and spins, in r²SCAN and HSE06. Its relaxation is in the meta-GGA r²SCAN, as a closed shell. That state's bonds, charges and core levels are used to choose at most three atoms, within 5.5 Å of the defect. On that structure, r²SCAN, the screened hybrid HSE06 and the GGA PBEsol give each one's binding energy as the difference of two total energies (ΔSCF), without and with a whole core hole. Its electron leaves the cell, the valence electrons relax, and the atoms and the other core electrons are held. The hole has no spin, and there is no spin–orbit coupling. Such an energy holds a constant of the PAW file, so only its shift is given, from a reference in the same supercell. Our own code aligns each cell with the perfect one by its far atoms' core levels, and takes out the potential of a charged defect's images, as Kumagai and Oba's point charges (Phys. Rev. B 89, 195205) in the crystal's calculated static permittivity. Bader charges are from critic2, with the smooth valence density summed in the whole density's basins, so they can differ from all-electron ones. The warm-ups start from neutral atoms' density, which in a charged cell draws a harmless warning from VASP's mixer (BRMIX).", "definitions": "A positive shift is to a higher binding energy. It's that between two peaks of one sample, with one Fermi level, in the limit of few defects. A defect that moves the Fermi level also moves all the peaks together, which isn't counted. A charged defect's own potential is counted, with no screening by free carriers or by a nearby defect of the other sign. The initial-state part is from the Kohn–Sham core level in the ground state, and the screening part is the rest, which is negative where the electrons screen the hole better than at the reference. The final state is the one that an SCF with a closed shell reached, and there are no satellites, widths or intensities. Few atoms lie beside a dilute defect, so a shift doesn't show that its peak could be seen. A small v is a vacancy.", "lab_check": "This method missed its lab check, whose mark was a mean miss of 25%. On 36 shifts of a host's atom with one or two known bonds changed, r²SCAN's mean miss was 0.63 eV, or 56% of the measured shifts' mean size (59% in HSE06 and 52% in PBEsol). Of the 34 that were measured at 0.3 eV or more, it gave 33 the right sign and 1 almost no shift, but it gave the smaller shift of Si–H in silicon the wrong sign. All are lines of O, C, Si, Ge or As, so no metal's line was checked, and none was measured at a lone defect in a bulk crystal. They are of the same bond at a surface, at an interface or in a film, where its strain, screening and charge differ. Our shift was too large in 13 of the 14 where our defect was charged (mostly O–H), and too small in 15 of the 22 where it was neutral. On 6 shifts between two forms of a guest, mostly in heavily doped or implanted samples, r²SCAN's mean miss was 2.55 eV (89%), with every sign right. Most of that miss is from two shifts in SiO₂ between forms of opposite charge, which it made about 2.5 times too large.", "known_error": "In our tests in r²SCAN, a cell about twice as large moved 35 shifts at 16 charged defects by a mean 0.02 eV (1.5% of their mean size) and at most 0.08, and 12 shifts at 6 neutral ones by a mean 0.04 eV (6%) and at most 0.15, at a deep defect in silicon. A cutoff of 600 eV with harder PAW files for the light elements moved 20 shifts by a mean 0.01 eV (0.7%). Like atoms' core levels in the perfect cells differ by up to 0.04 eV, and mostly by under 0.01, so a shift of under 0.1 eV means little. Searching 47 defects again, with three times the random moves, found a state that was over 0.1 eV lower at 5 of their 154 stable charges (3%), all in oxides.", "notes": ["A list of an atom's neighbours stops at twelve or fourteen, and may skip mere contacts, so more atoms can lie within its range of lengths.", "In our test on one pair of gas molecules, the frozen core of this PAW file for Ta made the Ta 4f shift 16% larger than all-electron ΔSCF's in PySCF.", "In our tests on a few gas molecules, the frozen core of this PAW file for Si made Si 2p shifts about 10% larger than all-electron ΔSCF's in PySCF with bonds to F or Cl, and about 20% with bonds to O."], "lines": [{"line": "Ta 4f", "atom": "Ta1", "which": "the defect's own Ta", "neighbours_in_r²SCAN": "6 C at 2.21 to 2.38 Å and 6 Si at 2.27 to 2.41 Å", "Bader_charge_in_r²SCAN_e": 0.35, "against": "the line of Ta_Si(+1) in the same crystal", "note": "With the hole the far atoms feel only part of the charge that they do of a hole in the perfect crystal (59% in PBEsol). So some charge may have fallen towards that hole, or another final state may lie close by, and this shift is less sure.", "shift_eV": {"r²SCAN": -4.71, "HSE06": -5.06, "PBEsol": -4.12}, "agreement_between_methods": "The three methods agree on the sign. They span 0.94 eV, or 20% of their mean size.", "parts_in_r²SCAN_eV": {"initial_state": -4.41, "screening": -0.3}, "alignment_and_images_included_in_r²SCAN_eV": -0.56, "reference_sites_in_r²SCAN": [{"neighbours": "4 C at 2.02 to 2.03 Å", "Bader_charge_e": 2.06}]}, {"line": "C 1s", "atom": "C8", "which": "the C whose bonds the defect changes most, or one of several such, which is on or near a site of its own, 2.4 Å from the nearest part of the defect", "neighbours_in_r²SCAN": "4 Si at 1.86 to 2.03 Å and 1 Ta at 2.37 Å", "Bader_charge_in_r²SCAN_e": -2.58, "against": "the line of C on the same kind of site in the perfect crystal", "shift_eV": {"r²SCAN": -0.1, "HSE06": -0.07, "PBEsol": -0.04}, "shift_from_the_mean_line_of_all_its_sites_eV": {"r²SCAN": -0.07, "HSE06": -0.04, "PBEsol": -0.01}, "agreement_between_methods": "The three methods agree that it's within 0.1 eV of zero. They span 0.06 eV.", "parts_in_r²SCAN_eV": {"initial_state": 0.17, "screening": -0.27}, "alignment_and_images_included_in_r²SCAN_eV": -0.21, "reference_sites_in_r²SCAN": [{"share": 0.5, "neighbours": "4 Si at 1.88 to 1.90 Å", "Bader_charge_e": -2.73, "shift_from_the_mean_eV": -0.03}, {"is_this_atom's": true, "share": 0.5, "neighbours": "4 Si at 1.89 Å", "Bader_charge_e": -2.73, "shift_from_the_mean_eV": 0.03}]}, {"line": "Si 2p", "atom": "Si11", "which": "the Si whose bonds the defect changes most, or one of several such, which is on or near a site of its own, 2.4 Å from the nearest part of the defect", "neighbours_in_r²SCAN": "4 C at 1.87 to 2.03 Å and 1 Ta at 2.39 Å", "Bader_charge_in_r²SCAN_e": 2.44, "against": "the line of Si on the same kind of site in the perfect crystal", "shift_eV": {"r²SCAN": -0.72, "HSE06": -0.7, "PBEsol": -0.64}, "shift_from_the_mean_line_of_all_its_sites_eV": {"r²SCAN": -0.74, "HSE06": -0.72, "PBEsol": -0.66}, "agreement_between_methods": "The three methods agree on the sign. They span 0.08 eV, or 12% of their mean size.", "parts_in_r²SCAN_eV": {"initial_state": -0.41, "screening": -0.31}, "alignment_and_images_included_in_r²SCAN_eV": -0.21, "reference_sites_in_r²SCAN": [{"is_this_atom's": true, "share": 0.5, "neighbours": "4 C at 1.88 to 1.89 Å", "Bader_charge_e": 2.74, "shift_from_the_mean_eV": -0.02}, {"share": 0.5, "neighbours": "4 C at 1.89 to 1.90 Å", "Bader_charge_e": 2.73, "shift_from_the_mean_eV": 0.02}]}], "structure_in_r²SCAN": {"shape": "One Ta lies between the sites, with 6 C at 2.21 to 2.38 Å and 6 Si at 2.27 to 2.41 Å.", "largest_force_eV_per_Å": 0.02, "triplet_above_the_closed_shell_at_this_structure_and_k_point_eV": 0.89, "nearest_and_most_shifted_atoms": {"columns": "atom, x, y and z (Å from the defect's middle), Bader charge (e), and initial-state shift (eV; C 1s, Si 2p and Ta 4f) from its own site in the perfect crystal, or for one of the defect's own atoms from its reference", "rows": ["Ta1 0.000 0.000 0.000 +0.35 -4.41", "C2 0.023 2.002 0.933 -2.67 -0.37", "C3 1.745 -0.979 0.938 -2.67 -0.34", "C4 -1.732 -1.010 0.937 -2.67 -0.38", "Si5 -1.775 -1.033 -0.964 +2.56 -0.24", "Si6 0.013 2.053 -0.968 +2.56 -0.21", "Si7 1.788 -1.010 -0.968 +2.55 -0.20", "C8 -1.566 0.908 -1.530 -2.58 +0.17", "C9 0.000 -1.810 -1.533 -2.58 +0.17", "C10 1.575 0.909 -1.537 -2.60 +0.18", "Si11 -1.540 0.893 1.600 +2.44 -0.41", "Si12 0.001 -1.785 1.601 +2.45 -0.41", "Si13 1.558 0.901 1.604 +2.49 -0.41", "Si14 -3.085 1.783 -0.906 +2.73 -0.41", "Si15 0.003 -3.565 -0.910 +2.73 -0.41", "Si16 3.094 1.788 -0.912 +2.73 -0.37", "C17 -3.088 1.785 0.973 -2.74 -0.44", "C18 0.006 -3.569 0.970 -2.74 -0.44", "C19 3.101 1.792 0.970 -2.74 -0.44", "Si20 0.008 3.626 1.596 +2.79 -0.70", "Si21 3.146 -1.805 1.601 +2.79 -0.68", "Si22 -3.146 -1.818 1.593 +2.79 -0.68", "C23 -1.539 4.477 0.956 -2.75 -0.42"]}, "references": {"Ta_Si(+1)": "One Ta lies on a 4-fold site of Si, with 4 C at 2.02 to 2.03 Å. The site of Si that holds Ta is of kind 1 of 2, which has 4 C at 1.88 to 1.89 Å in the perfect crystal."}, "primitive_cell_Å": ["3.0779 0.0000 0.0000", "-1.5390 2.6655 0.0000", "0.0000 0.0000 10.0772"], "supercell_matrix": [[0, 4, 0], [2, -1, -1], [-5, -2, 0]], "nearest_image_Å": 12.3}, "run_times": ["r²SCAN relaxation in VASP, with core levels and a triplet's single point, 2 runs (160 to 161 atoms): 472 to 497 s each on 16 vCPUs (AMD EPYC).", "r²SCAN relaxation of the perfect cell in VASP, with core levels and Bader charges (160 atoms): 369 s on 16 vCPUs (AMD EPYC).", "r²SCAN single point in VASP, and its Bader charges in critic2, 3 runs (160 to 161 atoms): 141 to 228 s each on 16 vCPUs (AMD EPYC).", "r²SCAN single points without a core hole and with each, in VASP, from a semilocal warm-up, 4 runs (160 to 161 atoms): 379 to 930 s each on 16 vCPUs (AMD EPYC).", "HSE06 single point without a core hole, in VASP, from a semilocal warm-up, 3 runs (160 to 161 atoms): 586 to 651 s each on 16 vCPUs (AMD EPYC).", "HSE06 single point with a core hole, in VASP, from a semilocal warm-up, 8 runs (160 to 161 atoms): 397 to 755 s each on 16 vCPUs (AMD EPYC, Intel Xeon).", "PBEsol single points without a core hole and with each, in VASP, from a semilocal warm-up, 4 runs (160 to 161 atoms): 191 to 832 s each on 16 vCPUs (AMD EPYC, Intel Xeon).", "PBEsol single point without a core hole, in VASP, from a semilocal warm-up (160 atoms): 72 s on 16 vCPUs (AMD EPYC)."]}